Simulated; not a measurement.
{"formula": "Cs4AuSb", "space_group": "C2/c", "property": "relaxed structure and formation energy", "method": {"name": "r²SCAN", "program": "our DFT code", "known_error": "On alloys and other crystals with few anions or none in our tests, it missed measured formation enthalpies by 0.05 eV per atom and volumes by 1.5% on average. Its competing phases and elements may have used any of our builds. Put on one zero, their energies agreed within 0.13 meV per atom in nine of ten, but about one magnetic run in fifty ended in another state."}, "notes": ["The values with spin–orbit coupling rest on a further run, with no atom moved. All the others leave it out. In our tests on six compounds, our DFT code and VASP differed by 0.01 eV per atom on average in the coupling's effect on the formation energy.", "The hull is built from a list of measured and predicted phases of these elements, in the same method. Most of those were relaxed by a learned potential and then loosely by DFT, which in a few left the potential's cell as it was.", "In our tests the cohesive energies of 22 transition metals missed by 0.4 eV per atom on average, and a compound carries its elements' errors in proportion.", "A label such as Cs1 counts that element's sites, in the structure's order.", "The formation energy is relative to bcc Cs, fcc Au and rhombohedral Sb.", "Our list of phases has no other structure of this formula, so none was compared.", "In an intermetallic compound, boride, carbide or silicide of a transition metal, the gap in r²SCAN can be too wide as well as too narrow."], "caution": "Some of these results are doubtful; see the notes after them.", "structure": {"cell": {"a": 10.834, "b": 16.862, "c": 7.016, "beta": 110.03}, "sites": [["Cs", "8f", 0.1244, 0.1734, 0.078], ["Cs", "8f", 0.19, 0.4345, 0.3402], ["Au", "4e", 0, -0.0037, 0.25], ["Sb", "4e", 0, 0.6393, 0.25]], "relaxed_in": "r²SCAN", "before_relaxation": {"source": "a calculated one from the Alexandria database", "space_group": "C2/c", "cell": {"a": 11.642, "b": 16.856, "c": 8.369, "beta": 122}, "sites": [["Cs", "8f", 0.124, 0.1751, 0.0734], ["Cs", "8f", 0.1935, 0.4458, 0.26], ["Au", "4e", 0, 0.0088, 0.25], ["Sb", "4e", 0, 0.6384, 0.25]]}}, "values": {"formation_energy_eV_per_atom": -0.456, "energy_above_hull_meV_per_atom": 33, "cohesive_energy_eV_per_atom": 1.91, "band_gap_eV": 0.82, "gap_is_direct": false, "least_direct_gap_eV": 0.87, "density_g_per_cm3": 4.69, "volume_Å3_per_atom": 50.17, "magnetic_order": "none", "formation_energy_with_spin_orbit_eV_per_atom": -0.441, "band_gap_with_spin_orbit_eV": 0.76, "least_direct_gap_with_spin_orbit_eV": 0.78, "dimensions_of_bonding": 3, "is_polar": false, "nearest_neighbours_Å": {"Au–Au": 3.51, "Cs–Au": 3.63, "Cs–Sb": 3.87}, "neighbours": {"Cs1": "2 Au at 3.63 and 3.65 Å, 2 Sb at 3.87 Å and 8 Cs at 4.16 to 4.78 Å", "Cs2": "2 Au at 3.77 and 3.78 Å, 8 Cs at 3.87 to 4.78 Å and 3 Sb (1 at 3.96, 1 at 4.13 and 1 at 4.26 Å)", "Au": "2 Au at 3.51 Å and 8 Cs at 3.63 to 3.78 Å", "Sb": "10 Cs at 3.87 to 4.26 Å"}, "lowest_mixture_of_other_formulas": [{"formula": "Cs5Au2Sb", "space_group": "I4/mcm", "share_of_atoms": 0.667, "formation_energy_eV_per_atom": -0.468, "structure_is_from": "Alexandria"}, {"formula": "Cs3Sb", "space_group": "Pmmn", "share_of_atoms": 0.333, "formation_energy_eV_per_atom": -0.532, "structure_is_from": "our own calculations"}], "energy_above_that_mixture_meV_per_atom": 33}, "notes_on_the_results": {"notes": ["DFT reaches this structure both by itself and after a learned potential has taken the relaxation's first steps. No distortion of lower symmetry was looked for, except any that an order of spins or orbitals brings, so the crystal may be unstable against one.", "The crystal's relaxation moved far from the starting structure.", "No moments survive from a start with parallel spins.", "The band gap is indirect, from a point near k = (0.16, 0.02, 0.29) to the zone-boundary point k = (0.5, 0.5, 0). The least direct gap lies at the zone-boundary point k = (0.5, 0.5, 0). Here k is in the reciprocal axes of the conventional cell."]}, "run_times": {"relaxation_and_ground_state": ["The learned potential PET-MAD, first guess at the structure, which DFT may not use (12 atoms): 15 s on 4 vCPUs (AMD EPYC).", "Our DFT code, r²SCAN single point, 3 runs (12 atoms): from 18 s (24 k-points) to 30 s (16 k-points, spin-polarised) on 4 vCPUs (Intel Xeon), summing to 77 s.", "Our DFT code, r²SCAN single point, 2 runs (12 atoms, 96 k-points): 10 to 14 s each on 16 vCPUs (Intel Xeon).", "Our DFT code, r²SCAN relaxation, 5 runs (12 atoms): from 8 s (36 k-points, 2 steps) to 34 s (80 k-points, 4 steps) on 16 vCPUs, summing to 89 s.", "Our DFT code, r²SCAN single point with band energies, 3 runs (12 atoms, 45 k-points): from 13 s (bands at 15 k-points) to 23 s (bands at 57 k-points) on 16 vCPUs (Intel Xeon), summing to 58 s.", "Our DFT code, r²SCAN+SOC single point with band energies (12 atoms, 24 k-points, bands at 13 k-points): 42 s on 16 vCPUs (Intel Xeon).", "Together these used 63 vCPU-minutes."]}}